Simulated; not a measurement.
{"formula": "SrNi2Rh", "space_group": "Pmmn", "property": "magnetic ground state among collinear orders", "method": {"name": "r²SCAN", "program": "dft", "known_error": "On metals of V to Ni other than oxides and halides in our tests, it told rightly whether a magnet has a net moment or is an antiferromagnet in 82 of 96, made strong magnets' net moments 14% too large on average, and gave moments to 13 of 22 that have no magnetic order. Its competing phases and elements may have used any of our builds. Put on one zero, their energies agreed within 0.13 meV per atom in nine of ten, but about one magnetic run in fifty ended in another state."}, "notes": ["The moments are spins alone, and a site's is that within a sphere whose radius is about 0.4 of its atom's shortest bond.", "Plain r²SCAN's moments in the antiferromagnetic metals that we tested were about right where the measured ones are large, but 1 to 2 μB too high where those are about 2 μB or less. Plain r²SCAN also gives moments, small or large, to many metals that have no magnetic order."], "caution": "Some of these results are doubtful; see the notes after them.", "structure": {"origin_choice": 2, "cell": {"a": 4.144, "b": 6.841, "c": 5.526}, "sites": [["Sr", "2a", 0.25, 0.25, 0.1049], ["Ni", "4e", 0.25, 0.0651, 0.5878], ["Rh", "2b", 0.25, 0.75, 0.3944]], "relaxed_in": "r²SCAN", "starting_structure": "a calculated one from the Alexandria database"}, "values": {"magnetic_order": "antiferromagnetic", "kind_of_order_is_decided_in_this_method": false, "net_moment_μB_per_formula_unit": 0.0, "site_moments_μB": {"Ni": [0.69, -0.69], "Rh": [0.68, -0.68]}, "list_of_orders": [{"order": "the ground state's order (spins opposed in none of the Ni–Rh pairs at 2.43 Å and all at 4.95 Å)", "energy_meV_per_magnetic_atom": -0.8}, {"order": "parallel spins", "energy_meV_per_magnetic_atom": 0}, {"order": "spins opposed in 1/4 of the Ni–Rh pairs at 2.43 Å and none at 4.95 Å (0.3 μB on Ni and 0.3 μB on Rh)", "energy_meV_per_magnetic_atom": 7.8}, {"order": "no moments", "energy_meV_per_magnetic_atom": 8.8}]}, "ground_state": {"method": "r²SCAN", "program": "dft", "energy_above_hull_meV_per_atom": 54}, "notes_on_the_results": {"notes": ["By their coarse meshes of k-points, the list's energies can be several meV off.", "Another structure of this formula, one from Alexandria in space group R-3m, lies 6 meV per atom below the crystal.", "The magnetic order is undecided, since the lowest states are too close to rank with confidence. One of them has a net moment of 1.7 μB per formula unit, and the values are for another. Spins are parallel out to 4.85 Å, and opposed in all of the Ni–Rh pairs at 4.95 Å and in all of the Ni–Ni pairs at 5.08 Å. The spins form (001) layers 1.1 to 4.5 Å apart, two up and two down. DFT often gives a metal weak moments that the real one lacks, so this one's may not be real.", "This is the lowest state found from 28 collinear starts. The list's distances and energies, per Ni or Rh atom, are from rougher runs with fewer k-points, on the structure relaxed from parallel spins. With the full k-points, and relaxed only where that promised a gain, this state lies 1.5 meV per Ni or Rh atom below parallel spins. Relaxing this order promised next to no gain, so its structure is the one to which the parallel start relaxed.", "The ground state leaves out spin–orbit coupling, which is strong on Rh, and can change or remove the moments, and with them the order and any gap."]}}